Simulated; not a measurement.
{"formula": "CsTl2ClF2", "space_group": "P2_1/m", "property": "spin–orbit splittings at the band edges", "method": {"name": "r²SCAN with spin–orbit coupling", "program": "dft", "known_error": "In our tests on 11 semiconductors with no atom heavier than tellurium, r²SCAN's split-off energies were typically 5% under the measured ones (in Carrier and Wei, arXiv:cond-mat/0403409), while its gaps are usually too narrow, and its spin splittings have had only one test against measurement (Sakano et al., arXiv:1205.3005)."}, "notes": ["The bands, and so the gap, were made self-consistent with spin–orbit coupling, with no atom moved.", "The crystal has an inversion, which with time reversal keeps every level twofold, so no band's spins are split.", "Coordinates of k are in the reciprocal axes of the conventional cell.", "The remaining notes are on the crystal's structure and ground state.", "Without spin–orbit coupling, the gap in r²SCAN+rVV10 of a halide of Tl or Pb is typically about 10% too narrow.", "With spin–orbit coupling a gap in r²SCAN+rVV10 is usually too narrow, so it needn't be nearer the real one than the gap without."], "structure": {"cell": {"a": 7.27, "b": 6.206, "c": 7.765, "beta": 106.57}, "sites": [["Cs", "2e", 0.2065, 0.25, 0.4565], ["Tl", "2e", 0.0815, 0.25, 0.9542], ["Tl", "2e", 0.6009, 0.25, 0.1336], ["Cl", "2e", 0.6683, 0.25, 0.7606], ["F", "4f", 0.1405, 0.5074, 0.7469]], "relaxed_in": "r²SCAN+rVV10", "starting_structure": "a calculated one from the Alexandria database"}, "values": {"r²SCAN_gap_without_the_coupling_eV": 3.67, "r²SCAN_gap_with_the_coupling_eV": 3.5, "valence_top_at": "near k = (0.5, 0, −0.33)", "conduction_bottom_at": "near k = (0, 0.19, 0.5)", "valence_spin_splitting_meV": 0, "valence_spin_splitting_coefficient_α_eV_Å": 0, "conduction_spin_splitting_meV": 0, "conduction_spin_splitting_coefficient_α_eV_Å": 0}, "ground_state": {"method": "r²SCAN+rVV10", "program": "dft", "energy_above_hull_meV_per_atom": 50, "magnetic_order": "none"}, "notes_on_the_results": {"notes": ["Without the coupling, neither edge is a threefold level that lies clear of the other bands, so no split-off energy is given."]}, "run_times": {"this_property": ["r²SCAN single point, 2 runs (12 atoms): 11 s (30 k-points) and 25 s (120 k-points) on 4 vCPUs (Intel Xeon).", "r²SCAN single point with band energies (12 atoms, 30 k-points, bands at 92 k-points): 15 s on 16 vCPUs (Intel Xeon).", "r²SCAN single point with band energies, 2 runs (12 atoms, 30 k-points): 24 s (bands at 15 k-points) and 28 s (bands at 30 k-points) on 4 vCPUs (Intel Xeon).", "r²SCAN+SOC single point with band energies (12 atoms, 30 k-points, with a search for the band edges over many further k-points): 31 s on 16 vCPUs (Intel Xeon).", "Together these used 18 vCPU-minutes."]}}